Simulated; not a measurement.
{"formula": "HfSeS", "space_group": "P3m1", "property": "Seebeck coefficient against doping and temperature", "of": {"carriers": "holes"}, "method": {"name": "Boltzmann equation at a constant relaxation time, on HSE06's bands with spin–orbit coupling, as our own script fitted them to its levels and r²SCAN's", "program": "The DFT code and BoltzTraP2 26.3.1", "known_error": "In our tests on 16 doped crystals with gaps under 1 eV in r²SCAN, it missed 66 measured coefficients by 20 μV/K in the median, and nine in ten by under 70."}, "notes": ["BoltzTraP2 interpolated the bands from 471 k-points that symmetry leaves distinct, and misses further points near the edges by about 1 meV.", "Each mass is that of one parabolic band with as many holes and the same conductivity or Seebeck coefficient.", "The values without an axis are for grains of all orientations side by side.", "While one sign of carrier conducts, the coefficient depends on how the relaxation time changes with energy, and not on its length. The second set of values has scattering in proportion to the density of states, which in doped crystals missed measurements by more, nearly always falling short, and sometimes had the wrong sign.", "Doping only moves the Fermi level in the static crystal's bands, which is crude at 10²¹ per cm³. Phonon drag and polarons are left out, and whether the crystal can be so doped or so heated isn't calculated.", "The remaining notes are on the crystal's structure and ground state.", "With spin–orbit coupling a gap in r²SCAN+rVV10 is usually too narrow, so it needn't be nearer the real one than the gap without."], "caution": "Some of these results are doubtful; see the notes after them.", "structure": {"cell": {"a": 3.69, "c": 6.051}, "sites": [["Hf", "1a", 0, 0, 0], ["Se", "1b", "1/3", "2/3", 0.2655], ["S", "1c", "2/3", "1/3", 0.7708]], "relaxed_in": "r²SCAN+rVV10", "starting_structure": "a calculated one from the Materials Project"}, "values": {"net_doping_per_cm3": [1e+18, 1e+19, 1e+20, 1e+21], "seebeck_coefficient_microvolt_per_K": {"300 K": [412, 223, 95, 34], "600 K": [535, 341, 174, 69], "900 K": [609, 417, 235, 101]}, "seebeck_coefficient_with_scattering_by_density_of_states_microvolt_per_K": {"300 K": [346, 158, 22, 14], "600 K": [443, 249, 82, 29], "900 K": [512, 316, 137, 46]}, "seebeck_coefficient_by_axis_microvolt_per_K": {"a": {"300 K": [411, 222, 91, 32], "600 K": [529, 335, 167, 66], "900 K": [601, 409, 226, 97]}, "c": {"300 K": [438, 256, 162, 45], "600 K": [624, 430, 252, 84], "900 K": [690, 495, 300, 118]}}, "conductivity_over_relaxation_time_1e18_per_ohm_m_s": {"300 K": [0.081, 0.78, 6.2, 38], "600 K": [0.064, 0.62, 5.5, 38], "900 K": [0.053, 0.52, 4.9, 37]}, "conductivity_over_relaxation_time_by_axis_1e18_per_ohm_m_s": {"a": {"300 K": [0.12, 1.1, 8.7, 47], "600 K": [0.089, 0.88, 7.5, 46], "900 K": [0.072, 0.71, 6.5, 46]}, "c": {"300 K": [0.0093, 0.092, 1.1, 20], "600 K": [0.012, 0.12, 1.4, 20], "900 K": [0.015, 0.15, 1.6, 19]}}, "undoped_seebeck_coefficient_microvolt_per_K": {"900 K": 4}, "undoped_seebeck_coefficient_with_scattering_by_density_of_states_microvolt_per_K": {"900 K": 545}, "undoped_seebeck_coefficient_by_axis_microvolt_per_K": {"a": {"900 K": -29}, "c": {"900 K": 448}}, "undoped_conductivity_over_relaxation_time_1e18_per_ohm_m_s": {"900 K": 0.0052}, "undoped_conductivity_over_relaxation_time_by_axis_1e18_per_ohm_m_s": {"a": {"900 K": 0.0073}, "c": {"900 K": 0.0011}}, "undoped_carriers_of_each_sign_per_cm3": {"900 K": 5.3e+16}, "fermi_level_below_the_valence_band_top_eV": {"300 K": [-0.06, 0.01, 0.12, 0.35], "600 K": [-0.19, -0.06, 0.08, 0.34], "900 K": [-0.35, -0.17, 0.03, 0.32]}, "conductivity_mass_in_electron_masses": {"300 K": [0.35, 0.36, 0.46, 0.74], "600 K": [0.44, 0.45, 0.51, 0.75], "900 K": [0.53, 0.54, 0.58, 0.76]}, "seebeck_mass_in_electron_masses": {"300 K": [0.53, 0.54, 0.73, 1.1], "600 K": [0.69, 0.71, 0.82, 1.2], "900 K": [0.85, 0.86, 0.93, 1.2]}, "highest_power_factor_over_relaxation_time_1e10_W_per_m_K2_s": {"300 K": 6.1, "600 K": 19, "900 K": 38}, "doping_at_that_power_factor_per_cm3": {"300 K": 2e+20, "600 K": 3e+20, "900 K": 1e+21}, "seebeck_coefficient_at_that_power_factor_microvolt_per_K": {"300 K": 73, "600 K": 112, "900 K": 101}, "with_a_coefficient_of_at_least_100_microvolt_per_K": {"highest_power_factor_over_relaxation_time_1e10_W_per_m_K2_s": {"300 K": 5.4}, "doping_at_that_power_factor_per_cm3": {"300 K": 8e+19}, "seebeck_coefficient_at_that_power_factor_microvolt_per_K": {"300 K": 101}}, "gap_of_these_bands_eV": 1.28}, "ground_state": {"method": "r²SCAN+rVV10", "program": "dft", "energy_above_hull_meV_per_atom": 2, "magnetic_order": "none"}, "notes_on_the_results": {"notes": ["The bands are r²SCAN's, corrected by a fit to HSE06's own levels at 62 k-points. Near the edges the fit misses a point that is left out of it by about 2 meV, on average.", "The bands have a gap of 1.28 eV, against a gap of 0.89 eV in r²SCAN with spin–orbit coupling.", "Within 0.3 eV of their top, the valence bands have maxima at Γ (one valley) and at Γ (one valley, 0.13 eV lower).", "The undoped values hang on the gap, and the coefficient above all on the assumption that electrons and holes have the same relaxation time. At 900 K they hold only for a perfect crystal, since a real one's defects can outnumber so few carriers. At 300 and 600 K the gap is too wide for the sums to give them.", "The highest power factor is sought among the dopings of 10¹⁷ to 10²¹ per cm³ that give the coefficient the carriers' own sign, and leave the Fermi level within 0.5 eV of the gap. At 900 K it is still rising at one of those limits. At 300 K its coefficient is under 100 μV/K in size, so the carriers' own conduction of heat would leave a poor thermoelectric.", "The remaining notes are on the crystal's structure and ground state.", "At its size, the gap in r²SCAN+rVV10 is typically 20 to 40% too narrow, by our tests, and can be under half the real one."]}, "run_times": {"this_property": ["r²SCAN single point, 2 runs (3 atoms): 4 s (144 k-points) and 9 s (600 k-points) on 4 vCPUs (AMD EPYC).", "r²SCAN single point with band energies, 2 runs (3 atoms, 144 k-points): 7 s (bands at 41 k-points) and 9 s (bands at 125 k-points) on 4 vCPUs (AMD EPYC).", "r²SCAN+SOC single point with band energies, 4 runs (3 atoms, 144 k-points): from 9 s (bands at 11 k-points) to 16 s (bands at 72 k-points) on 4 vCPUs, summing to 48 s.", "r²SCAN+SOC single point with band energies, 2 runs (3 atoms, 144 k-points): 7 s (bands at 183 k-points) and 13 s (bands at 221 k-points) on 16 vCPUs (AMD EPYC).", "Gaussian-process model of a hybrid's correction to the bands, 3 runs: 1 to 2 s each on 4 vCPUs (AMD EPYC), summing to 4 s.", "HSE06+SOC single point with band energies, 2 runs (3 atoms, 144 k-points, light settings): 68 s (bands at 21 k-points) and 68 s (bands at 17 k-points) on 16 vCPUs (AMD EPYC).", "BoltzTraP2, band interpolation and Boltzmann transport (3 atoms, 10 bands, 471 irreducible k-points): 12 s on 4 vCPUs (AMD EPYC).", "BoltzTraP2, band interpolation and search for valleys (3 atoms, 10 bands, 471 irreducible k-points): 7 s on 4 vCPUs (AMD EPYC).", "Together these used 48 vCPU-minutes."]}}